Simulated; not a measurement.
{"formula": "KB5O7(OH)2·H2O", "space_group": "P2_1/c", "property": "electric field gradients and quadrupole couplings", "method": {"name": "r²SCAN+rVV10", "program": "dft", "known_error": "In our tests on 74 crystals, 83 quadrupole couplings of various elements lay typically 10% from the measured ones, and within 25% four times in five, though small ones can be far off."}, "notes": ["The gradients are for atoms at rest. Vzz is the tensor's principal value of largest size. A coupling is the size of eQVzz/h, for the isotope's tabulated quadrupole moment Q (Stone, IAEA, INDC(NDS)-0833, 2021). A site's number counts its element's sites in the structure's order.", "Our tests had no ²H. Where water or a CH₃, NH₃ or NH₄ group turns, a measured coupling is an average, and can be far smaller.", "The remaining notes are on the crystal's structure and ground state.", "The gap in r²SCAN+rVV10 is typically 20 to 30% too narrow, by our tests."], "caution": "Some of these results are doubtful; see the notes after them.", "structure": {"cell": {"a": 9.415, "b": 7.384, "c": 11.275, "beta": 97.55}, "sites": [["K", "4e", 0.1705, 0.068, 0.2331], ["H", "4e", 0.4057, 0.1784, 0.4848], ["H", "4e", 0.4071, 0.6925, 0.78], ["H", "4e", 0.4431, 0.6572, 0.6071], ["H", "4e", 0.4596, 0.0664, 0.7238], ["B", "4e", 0.068, 0.6917, 0.0656], ["B", "4e", 0.1329, 0.0921, 0.9281], ["B", "4e", 0.2041, 0.5497, 0.2451], ["B", "4e", 0.2485, 0.0242, 0.5372], ["B", "4e", 0.3297, 0.6133, 0.4501], ["O", "4e", 0.042, 0.1981, 0.986], ["O", "4e", 0.1062, 0.6854, 0.1851], ["O", "4e", 0.1202, 0.0775, 0.8081], ["O", "4e", 0.1387, 0.5909, 0.9884], ["O", "4e", 0.2358, -0.0021, 1.0023], ["O", "4e", 0.2776, 0.05, 0.6574], ["O", "4e", 0.3134, 0.6385, 0.33], ["O", "4e", 0.3189, 0.1098, 0.4557], ["O", "4e", 0.4377, 0.6975, 0.5208], ["O", "4e", 0.4432, 0.5895, 0.7371]], "relaxed_in": "r²SCAN+rVV10", "starting_structure": "a measured one from the Crystallography Open Database"}, "values": {"sites": {"K": {"Vzz_1e21_V_per_m2": 1.03, "asymmetry": 0.27, "isotope": "39K", "quadrupole_coupling_size_MHz": 1.5, "highest_NQR_line_MHz": 0.761}, "H1": {"Vzz_1e21_V_per_m2": 3.38, "asymmetry": 0.07, "isotope": "2H", "quadrupole_coupling_size_MHz": 0.233, "highest_NQR_line_MHz": 0.179}, "H2": {"Vzz_1e21_V_per_m2": 3.17, "asymmetry": 0.13, "isotope": "2H", "quadrupole_coupling_size_MHz": 0.219, "highest_NQR_line_MHz": 0.172}, "H3": {"Vzz_1e21_V_per_m2": 2.25, "asymmetry": 0.1, "isotope": "2H", "quadrupole_coupling_size_MHz": 0.156, "highest_NQR_line_MHz": 0.121}, "H4": {"Vzz_1e21_V_per_m2": 3.55, "asymmetry": 0.11, "isotope": "2H", "quadrupole_coupling_size_MHz": 0.245, "highest_NQR_line_MHz": 0.19}, "B1": {"Vzz_1e21_V_per_m2": 2.58, "asymmetry": 0.09, "Vzz_axis": "at 89° to its shortest bond (to O)", "isotope": "11B", "quadrupole_coupling_size_MHz": 2.53, "highest_NQR_line_MHz": 1.27}, "B2": {"Vzz_1e21_V_per_m2": 2.57, "asymmetry": 0.11, "Vzz_axis": "at 90° to its shortest bond (to O)", "isotope": "11B", "quadrupole_coupling_size_MHz": 2.52, "highest_NQR_line_MHz": 1.26}, "B3": {"Vzz_1e21_V_per_m2": -0.34, "asymmetry": 0.17, "Vzz_axis": "at 50° to its shortest bond (to O)", "isotope": "11B", "quadrupole_coupling_size_MHz": 0.329, "highest_NQR_line_MHz": 0.165}, "B4": {"Vzz_1e21_V_per_m2": 2.55, "asymmetry": 0.25, "Vzz_axis": "at 89° to its shortest bond (to O)", "isotope": "11B", "quadrupole_coupling_size_MHz": 2.5, "highest_NQR_line_MHz": 1.26}, "B5": {"Vzz_1e21_V_per_m2": 2.53, "asymmetry": 0.33, "Vzz_axis": "at 89° to its shortest bond (to O)", "isotope": "11B", "quadrupole_coupling_size_MHz": 2.48, "highest_NQR_line_MHz": 1.26}, "O1": {"Vzz_1e21_V_per_m2": 8.84, "asymmetry": 0.41, "isotope": "17O", "quadrupole_coupling_size_MHz": 5.47, "highest_NQR_line_MHz": 1.59}, "O2": {"Vzz_1e21_V_per_m2": 8.53, "asymmetry": 0.41, "isotope": "17O", "quadrupole_coupling_size_MHz": 5.28, "highest_NQR_line_MHz": 1.54}, "O3": {"Vzz_1e21_V_per_m2": 8.59, "asymmetry": 0.33, "isotope": "17O", "quadrupole_coupling_size_MHz": 5.32, "highest_NQR_line_MHz": 1.56}, "O4": {"Vzz_1e21_V_per_m2": 7.71, "asymmetry": 0.32, "isotope": "17O", "quadrupole_coupling_size_MHz": 4.77, "highest_NQR_line_MHz": 1.4}, "O5": {"Vzz_1e21_V_per_m2": 7.83, "asymmetry": 0.3, "isotope": "17O", "quadrupole_coupling_size_MHz": 4.85, "highest_NQR_line_MHz": 1.43}, "O6": {"Vzz_1e21_V_per_m2": 8.23, "asymmetry": 0.05, "isotope": "17O", "quadrupole_coupling_size_MHz": 5.09, "highest_NQR_line_MHz": 1.53}, "O7": {"Vzz_1e21_V_per_m2": 8.35, "asymmetry": 0.22, "isotope": "17O", "quadrupole_coupling_size_MHz": 5.17, "highest_NQR_line_MHz": 1.54}, "O8": {"Vzz_1e21_V_per_m2": 10.6, "asymmetry": 0.35, "isotope": "17O", "quadrupole_coupling_size_MHz": 6.59, "highest_NQR_line_MHz": 1.93}, "O9": {"Vzz_1e21_V_per_m2": 8.35, "asymmetry": 0.44, "isotope": "17O", "quadrupole_coupling_size_MHz": 5.17, "highest_NQR_line_MHz": 1.5}, "O10": {"Vzz_1e21_V_per_m2": -12.0, "asymmetry": 0.85, "isotope": "17O", "quadrupole_coupling_size_MHz": 7.43, "highest_NQR_line_MHz": 2.01}}}, "ground_state": {"method": "r²SCAN+rVV10", "program": "dft", "energy_above_hull_meV_per_atom": 0, "magnetic_order": "none"}, "notes_on_the_results": {"notes": ["By Löwdin's projections, B1's p orbital along the axis of Vzz holds 0.51 electrons, and the two across it 0.61 each on average; B2's p orbital along the axis of Vzz holds 0.52 electrons, and the two across it 0.61 each on average; B4's p orbital along the axis of Vzz holds 0.52 electrons, and the two across it 0.61 each on average. These counts move charge from anions to cations, so they compare only between sites with like neighbours, and to about 0.03 electron. In our tests an imbalance of under 0.2 electron followed the gradient poorly.", "Where the asymmetry is near 1, Vzz's sign and axis say little."]}, "run_times": {"this_property": ["r²SCAN+rVV10 single point with electric field gradients (80 atoms, 60 k-points): 33 s on 16 vCPUs (AMD EPYC).", "r²SCAN+rVV10 single point (80 atoms, 60 k-points): 54 s on 16 vCPUs (AMD EPYC).", "Together these used 23 vCPU-minutes."]}}